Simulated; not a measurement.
{"formula": "SbTe", "space_group": "P-3m1", "property": "surface energy and work function", "of": {"face": "(0 0 0 1)", "termination": "Te, with Sb at 1.69 Å, Te at 3.66 Å, Sb at 5.62 Å, Te at 7.32 Å and Sb at 9.92 Å beneath it as cut"}, "method": {"name": "r²SCAN+rVV10 on a slab", "program": "dft", "known_error": "In our r²SCAN tests, work functions were 0.2 eV too low on average and up to 0.7 (37 faces of 16 crystals), and five elements' mean surface energies within 21% of measurement; compounds' are untested."}, "notes": ["The surface stress is rough: in our test on one face of a metal, it went from 0.8 to 1.9 N/m with the mesh and the thickness.", "Layers, chains or molecules can stay where the learned potential left them, with forces under the limit, so the outer atoms' moves are unsure.", "The cut breaks no bond between nearest neighbours.", "The slab is bare and stoichiometric. A learned potential (PET-OMat) chose its cut and starting positions, from which r²SCAN+rVV10 relaxed it. A reconstruction may have been missed, and no other thickness was tried.", "The values leave out spin–orbit coupling."], "caution": "The crystal's structure or ground state is in some doubt; see the notes after the results.", "values": {"surface_energy_J_per_m2": 0.16, "cleavage_energy_meV_per_A2": 20.5, "work_function_eV": 4.44, "tensile_surface_stress_averaged_over_directions_N_per_m": 0.2, "outer_atoms_move_out_from_slab_middle_A": {"Te": 0.0}}, "structure": {"cell": {"a": 4.296, "c": 24.321}, "sites": [["Sb", "2c", 0, 0, 0.1301], ["Sb", "2d", "1/3", "2/3", 0.2919], ["Sb", "2d", "1/3", "2/3", 0.5315], ["Te", "2c", 0, 0, 0.3619], ["Te", "2d", "1/3", "2/3", 0.0607], ["Te", "2d", "1/3", "2/3", 0.7888]], "relaxed_in": "r²SCAN+rVV10", "starting_structure": "a calculated one from the Materials Project", "slab": {"atoms": 12, "thickness_A": 24.3, "surface_cell": {"a": 4.3, "b": 4.3, "gamma": 120.0}}}, "ground_state": {"method": "r²SCAN+rVV10", "program": "dft", "energy_above_hull_meV_per_atom": 2, "magnetic_order": "none"}, "notes_on_the_results": {"notes": ["The slab has a gap of 0.10 eV, at whose middle the Fermi level is taken.", "The remaining notes are on the crystal's structure and ground state.", "Learned potentials relaxed some other structures of this formula and put them higher, and DFT didn't calculate them, so one may still be lower.", "The ground state's bands, in r²SCAN+rVV10, touch or overlap only slightly, and that functional can close a real gap."]}, "run_times": {"this_property": ["The learned potential PET-OMat, first guess at the structure, which DFT may not use (12 atoms): 10 s on 4 vCPUs (Intel Xeon).", "The learned potential PET-OMat, screening and relaxations of candidate slabs (at most 128 atoms, 14 faces): 5.1 min on 16 vCPUs (AMD EPYC).", "r²SCAN+rVV10 relaxation in a fixed cell (12 atoms, 81 k-points, cell with vacuum, 4 steps): 49 s on 16 vCPUs (AMD EPYC).", "r²SCAN+rVV10 single point, 2 runs (12 atoms): 14 s (169 k-points, cell with vacuum) and 19 s (507 k-points) on 16 vCPUs.", "r²SCAN+rVV10 single point with band energies (12 atoms, 169 k-points, bands at 16 k-points, cell with vacuum): 28 s on 16 vCPUs (Intel Xeon).", "Together these used 1.9 vCPU-hours."]}}